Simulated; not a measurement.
{"formula": "PrScO3", "space_group": "Pnma", "property": "relaxed structure and ground state", "method": {"name": "r²SCAN", "program": "VASP 6.6.1", "in_general": "The crystal is relaxed with density functional theory in VASP, a plane-wave PAW code, using r²SCAN, a meta-GGA functional, with spin. DFT starts from a learned potential's guess (PET-MAD or PET-OMat) where that lies near the starting structure, and from the starting structure too where the guess goes far. A few collinear magnetic orders are tried wherever a moment survives, and the relaxation keeps the starting symmetry unless such an order lowers it. All this is at 0 K, for perfectly ordered crystals, without zero-point energy, spin–orbit coupling, a Hubbard U or long-range dispersion forces. VASP gives the energies, forces and stresses, and our own optimiser moves the atoms and the cell, with the stress corrected for the finite cutoff.", "caveats": ["Holding 4f in the core leaves false steps in formation energy. Beyond La's own error against measurement, our sesquioxides in plain r²SCAN are bound too weakly by 0.4 eV for each Pr, 0.2 for Nd and 0.1 for Sm, Gd or Lu, and too strongly by 0.1 for Tb to Er and 0.25 for Tm.", "The steps are smaller in halides and alloys. The energy above competing phases mostly cancels these steps. A frozen 4f shell overstates the lanthanides' contraction. In our r²SCAN tests against measured cells, insulators' volumes were typically 2% too large with Pr or Nd and 1 to 2% too small with Dy to Tm, against 0.5% too large with Y, La or Lu.", "Our PAW files hold the 4f electrons of Pr in the core, as those of a trivalent ion, so its 4f moments and levels are left out unless a method treats that shell by name."]}, "notes": ["Pr is calculated as trivalent, with its 4f electrons held in the core, so their moment and levels are left out.", "Holding 4f in the core leaves false steps in formation energy. Beyond La's own error against measurement, our sesquioxides in plain r²SCAN are bound too weakly by 0.4 eV for each Pr, 0.2 for Nd and 0.1 for Sm, Gd or Lu, and too strongly by 0.1 for Tb to Er and 0.25 for Tm. The steps are smaller in halides and alloys. The energy above competing phases mostly cancels these steps. A frozen 4f shell overstates the lanthanides' contraction. In our r²SCAN tests against measured cells, insulators' volumes were typically 2% too large with Pr or Nd and 1 to 2% too small with Dy to Tm, against 0.5% too large with Y, La or Lu."], "structure": {"cell": {"a": 5.806, "b": 8.051, "c": 5.613}, "sites": [["Pr", "4c", 0.0534, 0.25, 0.4856], ["Sc", "4a", 0, 0, 0], ["O", "4c", 0.4637, 0.25, 0.6034], ["O", "8d", 0.202, 0.555, 0.7013]], "relaxed_in": "r²SCAN", "starting_structure": "a measured one from the Crystallography Open Database", "before_relaxation": {"space_group": "Pnma", "cell": {"a": 5.78, "b": 8.025, "c": 5.608}, "sites": [["Pr", "4c", 0.0507, 0.25, 0.4879], ["Sc", "4a", 0, 0, 0], ["O", "4c", 0.4605, 0.25, 0.6052], ["O", "8d", 0.1992, 0.5555, 0.6977]]}}, "values": {"volume_Å3_per_atom": 13.12, "density_g_per_cm3": 5.92, "formation_energy_eV_per_atom": -3.787, "band_gap_eV": 4.87, "least_direct_gap_eV": 4.87, "magnetic_order_without_4f_moments": "none"}, "measured": ["Measured at 298 K: a = 5.780 Å, b = 8.025 Å and c = 5.608 Å (Gesing et al., Zeitschrift für Kristallographie - New Crystal Structures 224, 365, 2009; COD 8103032). The relaxed volume is 0.9% larger. In the measured cell, the relaxed fractional coordinates put every atom within 0.03 Å of its measured place."], "notes_on_the_results": {"notes": ["Relaxed PrScO₃: space group Pnma, 20 atoms in the primitive cell, 13.12 Å³ per atom, 5.92 g/cm³", "Neighbours: Pr has 8 O at 2.36 to 2.87 Å [1 more O at 3.35 Å]. Sc has 6 O (2 at 2.09 and 4 at 2.11 Å) [ScO₆ octahedron]. O1 has 2 Sc at 2.11 Å (146° apart) and 2 Pr at 2.36 and 2.47 Å. O2 has 2 Sc at 2.09 and 2.11 Å (147° apart) and 3 Pr (1 at 2.40, 1 at 2.65 and 1 at 2.87 Å). The shortest Pr–Sc distance is 3.28 Å and Pr–Pr 3.93 Å.", "Formation energy: −3.787 eV per atom, from double hcp Pr (space group P6_3/mmc), hcp Sc (space group P6_3/mmc, ferromagnetic in r²SCAN, unlike the real metal; the moments lower it by about 40 meV per atom) and O₂ molecules.", "Magnetism: no moments survive from a start with parallel spins. Pr's 4f moment is left out, since its 4f electrons are held in the core.", "Band gap (r²SCAN): 4.87 eV, direct, at Γ."]}, "run_times": {"this_calculation": ["VASP, r²SCAN single point, 2 runs (20 atoms): 8.2 min (24 k-points, spin-polarised, light settings) and 8.6 min (90 k-points) on 4 vCPUs (AMD EPYC).", "The learned potential PET-OMat, finite-difference Hessian to precondition DFT's relaxation (20 atoms): 11 s on 4 vCPUs (AMD EPYC).", "VASP, r²SCAN relaxation (20 atoms, 24 k-points, 2 steps): 3.5 min on 16 vCPUs (AMD EPYC).", "VASP, r²SCAN single point with band energies (20 atoms, 36 k-points, bands at 76 k-points): 6.2 min on 16 vCPUs (AMD EPYC).", "Together these used 3.7 vCPU-hours."]}}